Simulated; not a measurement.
{"formula": "ScMgZnSn", "space_group": "Pmmm", "property": "Bader charges", "method": {"name": "r²SCAN, with Bader's analysis of the density", "program": "our DFT code", "known_error": "In our tests on over 100 crystals, our DFT code's and VASP's mean charges of an element differed by 0.01 e in the median, and by about 0.3 e at most, in perchlorates, where our DFT code's match a calculation with all the electrons."}, "notes": ["A Bader charge is not an oxidation state: in a salt it's usually smaller, and in an alloy it also counts how the atoms share the space.", "Our own script averages the atoms' charges, and gives any maximum of the density on a bond between two like atoms of a non-metal or metalloid to those atoms.", "Electrons between the atoms, as in an electride, count as an atom's unless the density has a maximum there.", "The values leave out spin–orbit coupling."], "structure": {"cell": {"a": 4.16, "b": 4.301, "c": 4.434}, "sites": [["Sc", "1a", 0, 0, 0], ["Mg", "1g", 0, 0.5, 0.5], ["Zn", "1d", 0.5, 0, 0.5], ["Sn", "1f", 0.5, 0.5, 0]], "relaxed_in": "r²SCAN", "starting_structure": "a calculated one from the Alexandria database"}, "values": {"mean_charges_e": {"Sc": 1.35, "Mg": 1.45, "Zn": -1.09, "Sn": -1.71}, "mean_basin_volumes_Å3": {"Sc": 12.8, "Mg": 7.1, "Zn": 25.1, "Sn": 34.3}}, "ground_state": {"method": "r²SCAN", "program": "our DFT code", "energy_above_hull_meV_per_atom": 29, "magnetic_order": "none"}, "run_times": {"this_property": ["Our DFT code, r²SCAN single point with Bader charges (4 atoms, 2,640 k-points): 31 s on 4 vCPUs (AMD EPYC)."]}}